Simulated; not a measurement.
{"property": "capture of carriers at a defect's level", "host": "monoclinic HfO₂", "formula": "HfO2", "space_group": "P2_1/c", "defect": "an interstitial Rh", "symbol": "Rh_i", "level": "(0/-1)", "series": ["Capture at the levels of Rh_i in monoclinic HfO₂", "Capture at the (0/-1) level of Rh_i in monoclinic HfO₂, alone and with a neighbouring defect", "Capture at the (0/-1) level of interstitials in monoclinic HfO₂", "Capture at the (0/-1) level of interstitial Rh, in several hosts"], "method": "Every value is calculated by DFT, and not measured, in our plane-wave PAW DFT code. Each is under its method's name: the screened hybrid HSE06; DD-r²SCAN, which is r²SCAN with a share of 1/ε∞ = 0.22 of unscreened exact exchange; the middle-range hybrid HISS; or plain r²SCAN, whose gap is too narrow. The cell has 144 sites, on r²SCAN's lattice, with one mean-value k-point and smooth cutoffs centred on 510 eV (HSE06 and HISS) and 540 eV (DD-r²SCAN and r²SCAN). Each charge's start came from a search of many sites, shapes and spins in r²SCAN and HSE06. HSE06 relaxed those starts. To find two states that a downhill path joins, one charge's structure is then given the other charge and relaxed. Each method relaxed both states at those spins, and followed each along the line through the minima, with closed shells kept unpolarised. Lower electronic states were searched for at both minima's structures, and not at the other points. The points take a looser SCF tolerance than the default, which moved a test's energy by under 0.2 meV. Where the carrier leaves its orbital on the defect, the difference of the two curves is extended as a straight line. Levels have Kumagai and Oba's correction (Phys. Rev. B 89, 195205), and count from that method's own band edges. The ions beyond the cell are added, as a second vibration that a point charge displaces, to the relaxation energies, Huang–Rhys factors, light, barriers and cross-sections. Cross-sections follow Alkauskas, Yan and Van de Walle (Phys. Rev. B 90, 075202), on each method's anharmonic curves. All take HSE06's electron–phonon coupling with the bands within 26 meV of the edge, uncorrected for the cell's charge, and a point charge's Sommerfeld factor at HSE06's harmonic mean mass. That analysis is by our own code. There is no spin–orbit coupling, dispersion term, vibrational entropy or narrowing of the gap by vibrations.", "lab_check": {"result": "This kind missed most of the marks that were set before it was compared with measurements. Only its levels passed. The figures are HSE06's, mostly for Si, Ge and GaN, and no gate oxide or silicon nitride was checked.", "levels": "Passed in HSE06 and DD-r²SCAN, and missed in the other two. 55 of 57 were found, and missed by 0.13 eV on average (10% of the gap), and by up to 0.67. DD-r²SCAN's missed by 0.13, HISS's by 0.18 and r²SCAN's by 0.28. Differences within a host missed by 0.14 eV, which is 90% of their mean size, though those over 0.2 eV had the right sign in 93% of pairs. The only three in oxides (Ga₂O₃ and ZnO) were all about 0.4 eV too shallow (34 to 71% of their depth). HSE06's gaps of GaN and AlN are 8% too narrow, and the other hybrids' 5 to 16% too wide. Oxides' gaps may be further off.", "relaxation_energies": "Missed. 20 were too large by 0.17 eV on average (53% of the measured mean), as an offset and not a factor, and the other hybrids' were larger still. In GaN about 0.07 eV of that comes from how the measured ones are defined. Changes within a host were good to 28%, and those over 0.1 eV had the right sign in 96% of pairs. Ten phonon energies were 37% too low, largely as they leave out the ions beyond the cell.", "light": "Missed. All 16 energies were too low, by 0.45 eV on average (17%; DD-r²SCAN's missed by 12% and HISS's by 11%) and by up to 1.3 in ZnO, though changes over 0.2 eV within a host all had the right sign. Ten widths in GaN were within 11% on average, but their order was unreliable.", "cross_sections": "Missed badly. 30 of 44 got a value. The 16 that release under three times their relaxation energy were off by a median factor of 10, and by up to 10⁵. The other 14 were off by a median factor of about 6,000, and by up to 10¹⁰ or more, nearly all too low, as were all 7 at attractive centres.", "barriers": "Missed. The cross-sections' own had a value for only 11, which missed by 0.02 eV on average, or as much as their size. Of the 16 classical barriers on the curves, 8 were under 0.1 eV, and the rest were 0.12 to 2.3 eV. So a high barrier or a small cross-section here doesn't show that the real capture is slow."}, "known_error": "A random sample, of 69 levels of 25 defects, was repeated in HSE06 in a cell about twice as large, at one k-point. In gaps over 2 eV the levels moved by 0.3% of the gap on average, the relaxation energies by 1.5% of their mean and the barriers by 5% of theirs. In narrower gaps those were 1.3%, 7% and 27%, the last mostly in a few cases. Cross-sections typically moved under twofold, but at worst by over 10⁵ (in Ge). By the later, fuller set of those repeats, about one in nine distances between the minima, and one in seven Huang–Rhys factors, moved by 10% or more. Searching 26 crossings in all coordinates changed their barriers by about 20% of their mean, and lowered 5 by over 0.1 eV. In a small cell, VASP's HSE06 repeated 172 sums of the two relaxation energies to 0.3% of their mean in the wider gaps, and to 0.5% in the narrower. In one more it ended in another electronic state, and was 55% higher. A barrier that rests on an extended curve is rough. Searching 47 defects again, with three times the random moves, found a state that was over 0.1 eV lower at 5 of their 154 stable charges (3%), all in oxides.", "definitions": "Q is the mass-weighted distance along the straight line from the higher charge's minimum (x = 0) to the lower's (x = 1). A charge's relaxation energy is its energy at the other's structure above its own minimum. Its phonon energy is from the cell's curvature along Q about that minimum, and its Huang–Rhys factor counts the phonons in its relaxation. A barrier on the curves is the least classical energy at which the two states meet, with the carrier at its band's edge. Tunnelling or a crossing off the line can make a real activation energy far lower, and a repulsive centre's field adds to it. Marcus's is (released − λ)²/4λ, for the mean relaxation energy λ, where the two are within twofold. A capture is inverted if it releases more than the final charge's relaxation energy. Light's energies are vertical ones, between the level and that band's edge. They're given where they lie in the gap and both charges keep the carrier on the defect, and don't show that it glows. A width is at half height, for a Gaussian. It takes one vibration along the line for all those in the cell, and so is narrower than they would give wherever soft and stiff ones both take part. A cross-section is for direct capture by many phonons alone, into one final structure, and is the coefficient over √(3kT/m), with the density-of-states mass. It leaves out capture through excited or hydrogen-like states, other vibrations, Auger capture and light, so a real one can be far larger. The carrier is taken to be in its band, though many oxides trap holes by themselves. A host's atom between the sites, with an empty site beside it, has sometimes just swung aside by about 1 Å, with its bonds whole. A small v is a vacancy.", "notes_with_values_in_HSE06_unless_they_name_another_method": ["In this host HSE06 traps a hole with no defect, about 0.11 eV from its band's edge. So a defect binds one only by as much as its level is deeper than that.", "Some of these results are doubtful; see the notes after them."], "band_gap_eV": {"HSE06": 5.72, "DD-r²SCAN": 6.58, "HISS": 6.58, "r²SCAN": 4.59}, "level_above_valence_band_eV": {"HSE06": 4.03, "DD-r²SCAN": 4.66, "HISS": 4.96, "r²SCAN": 3.15}, "distance_between_the_minima_u½Å": {"HSE06": 8.68, "DD-r²SCAN": 8.79, "HISS": 8.85, "r²SCAN": 8.62}, "longest_move_of_an_atom_Å": {"HSE06": 0.74, "DD-r²SCAN": 0.75, "HISS": 0.76, "r²SCAN": 0.74}, "part_of_each_relaxation_energy_from_ions_beyond_the_cell_eV": 0.28, "states": [{"charge": 0, "net_spin_μB": 1, "structure_in_HSE06": "One Rh lies between the sites, with 5 O at 2.11 to 2.44 Å and 2 Hf at 2.46 to 2.52 Å.", "relaxation_energy_eV": {"HSE06": 1.2, "DD-r²SCAN": 1.3, "HISS": 1.33, "r²SCAN": 1.14}, "phonon_energy_meV": {"HSE06": 16, "DD-r²SCAN": 16, "HISS": 17, "r²SCAN": 16}, "Huang_Rhys_factor": {"HSE06": 61.0, "DD-r²SCAN": 66.0, "HISS": 67.0, "r²SCAN": 59.0}}, {"charge": -1, "net_spin_μB": 0, "structure_in_HSE06": "One Rh lies between the sites, with 4 O at 2.02 to 2.50 Å and 5 Hf at 2.56 to 2.81 Å.", "relaxation_energy_eV": {"HSE06": 1.89, "DD-r²SCAN": 1.97, "HISS": 2.07, "r²SCAN": 1.66}, "phonon_energy_meV": {"HSE06": 19, "DD-r²SCAN": 19, "HISS": 19, "r²SCAN": 19}, "Huang_Rhys_factor": {"HSE06": 88.0, "DD-r²SCAN": 92.0, "HISS": 95.0, "r²SCAN": 77.0}}], "electron_capture": {"reaction": "Rh_i(0) + e⁻ → Rh_i(-1)", "centre": "neutral", "energy_released_eV": {"HSE06": 1.69, "DD-r²SCAN": 1.92, "HISS": 1.61, "r²SCAN": 1.44}, "barrier_on_the_curves_eV": {"HSE06": 0.01, "DD-r²SCAN": 0.0, "HISS": 0.05, "r²SCAN": 0.02}, "Marcus's_barrier_eV": {"HSE06": 0.0, "DD-r²SCAN": 0.01, "HISS": 0.0, "r²SCAN": 0.0}, "absorbed_light_that_frees_the_carrier_eV": {"HSE06": 2.89, "DD-r²SCAN": 3.22, "HISS": 2.95, "r²SCAN": 2.58}, "direct_multiphonon_cross_section_at_300_K_cm²": {"HSE06": 1.3e-15, "DD-r²SCAN": 2.1e-15, "HISS": 2.9e-16, "r²SCAN": 1.3e-15}, "its_range_among_the_hybrids_in_decades": 0.9, "in_HSE06": {"coupling_eV_per_u½Å": 0.003, "coupling_taken_at": "Rh_i(-1)", "Sommerfeld_factor_at_300_K": 1.0, "coefficient_at_300_K_cm³_per_s": 1.2e-08, "cross_section_cm²": {"150 K": 2e-15, "450 K": 9.9e-16}, "its_activation_energy_near_300_K_eV": -0.02}}, "hole_capture": {"reaction": "Rh_i(-1) + h⁺ → Rh_i(0)", "centre": "attractive", "energy_released_eV": {"HSE06": 4.03, "DD-r²SCAN": 4.66, "HISS": 4.96, "r²SCAN": 3.15}, "barrier_on_the_curves_eV": {"HSE06": "not found, as too few points count", "DD-r²SCAN": "not found, as too few points count", "HISS": "not found, as too few points count", "r²SCAN": "not found, as too few points count"}, "Marcus's_barrier_eV": {"HSE06": 1.0, "DD-r²SCAN": 1.4, "HISS": 1.56, "r²SCAN": 0.55}, "emitted_light_eV": {"HSE06": 2.83, "DD-r²SCAN": 3.36, "HISS": 3.63, "r²SCAN": 2.01}, "its_width_at_0_K_eV": {"HSE06": 0.39, "DD-r²SCAN": 0.39, "HISS": 0.39, "r²SCAN": 0.38}, "no_cross_section": "The curves give none."}, "agreement_between_methods": {"the_level_lies": {"in the gap's upper half": "HSE06, DD-r²SCAN, HISS and r²SCAN"}, "the_electron's_capture_is": {"not inverted": "HSE06, DD-r²SCAN, HISS and r²SCAN"}, "the_hole's_capture_is": {"inverted": "HSE06, DD-r²SCAN, HISS and r²SCAN"}, "range_of_λ_among_the_hybrids_as_percent_of_its_mean": 10}, "atoms_in_HSE06": {"orbital_that_takes_the_carrier": "By Löwdin's projections at x = 0.43 and one k-point, which can make like atoms differ, it has 64% on Rh1 (mostly d), 6% on Hf3 (mostly d), 6% on O1 (mostly p) and 5% on O4 (mostly p), and 1% on the half of the atoms that is furthest from the defect.", "bonds_and_near_distances_that_change_most_Å_from_0_to_-1": ["Hf4–Rh1 3.472 → 2.813", "O3–Rh1 2.220 → 2.810", "O4–Rh1 2.295 → 2.869", "O6–Rh1 3.014 → 2.498", "O5–Rh1 2.441 → 2.106", "Hf3–Rh1 2.971 → 2.710"], "columns": "atom | place at x = 0, in Å from the defect's middle | move to x = 1, in Å | moments at x = 0 and 1, in μB | Bader charges likewise", "nearest_atoms": ["Rh1 | 0.00 0.00 0.00 | -0.46 -0.03 -0.58 | 0.77 0.00 | 0.10 -0.30", "O1 | 0.91 -1.73 -0.79 | 0.02 0.01 0.08 | 0.05 0.00 | -1.30 -1.32", "O2 | 0.28 1.29 -1.72 | 0.10 0.12 0.00 | 0.05 0.00 | -1.32 -1.26", "O3 | 0.17 -0.70 2.10 | 0.10 0.07 -0.03 | 0.06 0.00 | -1.33 -1.37", "O4 | -0.30 2.01 1.07 | -0.07 0.20 0.15 | 0.07 0.00 | -1.34 -1.36", "O5 | -2.19 -1.00 0.38 | 0.11 0.00 -0.03 | 0.00 0.00 | -1.39 -1.36", "Hf1 | 2.04 0.10 -1.38 | -0.05 -0.03 0.05 | -0.02 0.00 | 2.63 2.63", "Hf2 | -1.59 0.49 1.89 | 0.15 0.05 -0.11 | 0.00 0.00 | 2.67 2.66", "Hf3 | -1.04 2.65 -0.84 | -0.02 -0.04 0.07 | 0.01 0.00 | 2.75 2.64", "O6 | -1.66 -1.08 -2.27 | -0.09 -0.12 -0.10 | 0.00 0.00 | -1.42 -1.40", "Hf4 | -3.23 0.05 -1.27 | 0.05 0.04 -0.03 | 0.00 0.00 | 2.77 2.70"]}, "curves_in_HSE06": {"columns": "x | Q in u½Å | the cell's energy in eV above its own minimum, of Rh_i(0) | of Rh_i(-1). Brackets mark a point that the curve leaves out, as one charge's electrons are changing their state there or before it, and a dash one that wasn't obtained.", "points": ["-0.91 | -7.94 | 2.620 | –", "-0.70 | -6.06 | 1.430 | (3.369)", "-0.48 | -4.13 | 0.621 | 2.626", "-0.26 | -2.26 | 0.175 | 2.140", "0.00 | 0.00 | 0.000 | 1.611", "0.14 | 1.24 | 0.044 | 1.303", "0.29 | 2.48 | 0.158 | 1.002", "0.43 | 3.72 | 0.312 | 0.717", "0.57 | 4.96 | 0.473 | 0.453", "0.71 | 6.20 | 0.613 | 0.225", "0.86 | 7.44 | 0.740 | 0.062", "1.00 | 8.68 | 0.913 | 0.000", "1.22 | 10.58 | 1.378 | 0.173", "1.40 | 12.18 | 2.029 | 0.619", "1.59 | 13.83 | 3.041 | 1.420", "1.79 | 15.50 | (4.493) | 2.627"]}, "host_crystal": {"primitive_cell_Å": ["5.1136 0.0000 -0.0068", "0.0000 5.1816 0.0000", "-0.8647 0.0000 5.2237"], "supercell_matrix": [[-1, 2, -1], [1, 2, 1], [2, -1, -1]], "nearest_image_Å": 12.4, "means_over_directions_in_r²SCAN": {"optical_permittivity": 4.55, "static_permittivity": 17.6, "mean_longitudinal_optical_phonon_meV": 83}, "masses_of_one_band_and_valley_in_HSE06": {"electron": {"density_of_states": 1.6, "harmonic_mean": 1.3}, "hole": {"density_of_states": 3.1, "harmonic_mean": 2.7}}}, "notes_on_the_results": {"notes_with_values_in_HSE06_unless_they_name_another_method": ["Rh_i(0) is never the lowest charge (a negative U), by at least 0.23 eV: +1 and -1 are equal at 4.26 eV from the valence band's edge.", "At the other charge's structure Rh_i(-1) has a lower electronic state than the one whose values are given: by 0.08 eV in DD-r²SCAN (net spin 0 μB) and 0.18 eV in HISS (net spin 0 μB).", "When the lowest Rh_i(-1) was given a hole, it relaxed to a state 0.14 eV above the lowest Rh_i(0).", "In HSE06, DD-r²SCAN, HISS and r²SCAN an atom moves by over 0.6 Å, so one straight vibration describes the change only roughly."]}, "run_times": ["HSE06 relaxation and search for lower electronic states in our DFT code, 4 runs (145 atoms): 30 to 57 s each on one H100.", "HSE06 in our DFT code: both charges' relaxations, the points of both curves, and the searches for lower electronic states (145 atoms): 309 s on one H100.", "HSE06 relaxation of the perfect supercell, and band edges in the primitive cell, in our DFT code (144 atoms): 19 s on one H200.", "HSE06 electron–phonon couplings with the band edges in our DFT code (145 atoms): 74 s on one H100.", "DD-r²SCAN in our DFT code: both charges' relaxations, the points of both curves, and the searches for lower electronic states (145 atoms): 389 s on one H100.", "DD-r²SCAN relaxation of the perfect supercell, and band edges in the primitive cell, in our DFT code (144 atoms): 17 s on one H200.", "HISS in our DFT code: both charges' relaxations, the points of both curves, and the searches for lower electronic states (145 atoms): 648 s on one H100.", "HISS relaxation of the perfect supercell, and band edges in the primitive cell, in our DFT code (144 atoms): 49 s on one H200.", "r²SCAN in our DFT code: both charges' relaxations, the points of both curves, and the searches for lower electronic states (145 atoms): 1,631 s on 32 vCPUs (AMD EPYC 9755).", "r²SCAN relaxation of the perfect supercell, and band edges in the primitive cell, in our DFT code (144 atoms): 20 s on 32 vCPUs (AMD EPYC)."]}